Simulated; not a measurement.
{"material": "amorphous Dy₀.₇Hf₀.₃O₁.₆₅ on monolayer MoS₂", "family": "amorphous insulators on monolayer channels", "design": {"channel": "MoS2", "host": "Dy", "guest": "Hf", "share": 0.3, "nitrogen": 0}, "what": "one periodic stack of amorphous Dy₀.₇Hf₀.₃O₁.₆₅ and monolayer MoS₂, with two interfaces", "formula": "Dy28Hf12Mo12H8O70S24", "method": "A stack is periodic, with one perfect trigonal prismatic sheet of 12 formula units between the two faces of a film of the insulator. The film was melted and quenched alone by the learned potential PET-MAD, with every mass set to 25 u, and four hydrogens on each face, which extra anions balance (two H₂O in an oxide). Restraints kept it within 21 Å, the anions apart, and each hydrogen on an anion near its face. That potential, with D3's dispersion, laid the sheet on the film and set the stack's height. Then r²SCAN+rVV10 relaxed its atoms for up to about eight steps at Γ, and r²SCAN at one other k-point lined up the sheet and the film's middle by the potentials at their atoms. The insulator's edges are medians over 6 cells of the glass alone, which PET-MAD quenched and r²SCAN relaxed. They are from PBE0 with 1/ε∞ of exact exchange, in one snapshot of PET-MAD's zero-point and 300 K vibrations. The sheet is cut from the 2H crystal, as r²SCAN+rVV10 relaxes that. Its edges are the free sheet's in HSE06, each moved as spin–orbit coupling moves r²SCAN's. The code is our DFT code, but for the crystal, the spin–orbit shifts and the glass's ε∞, which are VASP's.", "check_against_measurements": {"summary": "This method failed its check, against 20 barriers for holes by photoemission on MoS₂ and WS₂ of one or more layers. A change of insulator was 1.31 eV off (root mean square), where 0.5 was allowed and predicting no change gives 1.28. The values were 1.0 eV off, and the worst, one each of TiO₂ and ZnO, 2.5 eV. Three changes of channel on silica were 0.95 eV off, against 0.57. Six conduction edges by internal photoemission were from 0.4 eV too low to 1.4 eV too high. These figures are from before hydrogen was tethered to the anions in the melt. The channel's gap, which the barrier for electrons subtracts, is unchecked, as are the density, the permittivity and the bonds.", "properties": {}}, "known_limit": "Where our DFT code holds a lanthanide's 4f shell in the core, it uses pslibrary's PAW files with an added f projector. That projector was set by agreement with VASP, so a repeat in VASP isn't wholly independent.", "caveats": ["The barriers rest on the dipoles of the film's faces, which the potential and the assumed amount of hydrogen set, and the standard errors leave that out. The potential feels no long-range field, and nothing keeps a film unpolarised. So a stack's barriers are for the film's middle, between faces whose own can differ by 2 eV. An insulator that is grown on a sheet may meet it quite differently, and its screening of the sheet's gap isn't included.", "A stack has a gap if r²SCAN gives it over 0.3 eV at its one k-point. The others are averaged in, and the mean is unsound if they are the majority.", "The learned potential treated Dy as Y. DFT has Dy with its 4f shell in the core, so the edges leave out any 4f levels.", "By our own rule, a cell is partly crystallised if its cations' strongest Bragg peak is over half a perfect crystal's. Glassy ones have 0.15 to 0.4 of it, and some lie between.", "The hybrid's gaps of these glasses can miss those of real films by about 2 eV either way. Silica's is 9.9 eV against a measured 8.9 (Afanas'ev and Stesmans, 2000).", "The quick quench leaves defects in some films, such as molecules of water, or silicon with under four anions."], "this_stack": {"electron_barrier_ev": 3.117, "hole_barrier_ev": 0.665, "r2scan_gap_at_one_k_point_ev": 1.543}, "mean_of_all_stacks": {"electron_barrier_ev": 3.273, "hole_barrier_ev": 0.509, "percent_with_a_gap": 100.0}, "partly_crystallised": false, "strongest_bragg_peak_of_the_cations": 0.374, "closest_pair_across_without_hydrogen": {"atoms": "S–O", "angstrom": 2.93}, "hydrogens_on_no_anion": 0, "oxygens_with_two_or_more_hydrogens": 0, "quench_ps": 14.4, "structure_from_learned_potential": {"lattice_angstrom": [[11.0, 0.0, 0.0], [-5.5, 9.526, 0.0], [0.0, 0.0, 22.273]], "sites_fractional": [["Mo", 0.1863, 0.6654, 0.0701], ["S", 0.8537, 0.3346, 0.9991], ["S", 0.8548, 0.334, 0.1391], ["Mo", 0.354, 0.0004, 0.0703], ["S", 0.0207, 0.6668, 0.0006], ["S", 0.0207, 0.6646, 0.1409], ["Mo", 0.1887, 0.1649, 0.0701], ["S", 0.8564, 0.8303, 0.0034], ["S", 0.8562, 0.8342, 0.1417], ["Mo", 0.3532, 0.4978, 0.0704], ["S", 0.0197, 0.1634, 0.0006], ["S", 0.0202, 0.1678, 0.1375], ["Mo", 0.5209, 0.8333, 0.0702], ["S", 0.1884, 0.5001, 0.0002], ["S", 0.187, 0.4988, 0.1399], ["Mo", 0.5207, 0.3335, 0.0704], ["S", 0.1875, 0.9975, 0.0011], ["S", 0.1885, 0.9998, 0.1411], ["Mo", 0.6893, 0.6657, 0.0723], ["S", 0.3535, 0.3325, 1.0], ["S", 0.3534, 0.332, 0.1404], ["Mo", 0.8527, 0.997, 0.0705], ["S", 0.5234, 0.666, 0.002], ["S", 0.5194, 0.6653, 0.1407], ["Mo", 0.689, 0.1667, 0.0694], ["S", 0.354, 0.8331, 0.0005], ["S", 0.3529, 0.8345, 0.1386], ["Mo", 0.8544, 0.5001, 0.0701], ["S", 0.5211, 0.1663, 0.0006], ["S", 0.5239, 0.1678, 0.1395], ["Mo", 0.0224, 0.832, 0.0719], ["S", 0.6878, 0.5009, 0.0009], ["S", 0.6877, 0.4981, 0.1409], ["Mo", 0.0204, 0.3344, 0.0688], ["S", 0.6873, 0.9981, 0.0001], ["S", 0.687, 0.9993, 0.1398], ["O", 0.1638, 0.7193, 0.3549], ["Dy", 0.1498, 0.9949, 0.4374], ["Dy", 0.0566, 0.748, 0.5922], ["Hf", 0.9222, 0.2255, 0.6036], ["O", 0.0757, 0.5788, 0.5301], ["Hf", 0.531, 0.0967, 0.4102], ["O", 0.2719, 0.2342, 0.42], ["O", 0.339, 0.353, 0.6926], ["Dy", 0.4366, 0.2779, 0.7756], ["O", 0.9117, 0.5328, 0.7062], ["O", 0.7228, 0.2553, 0.372], ["O", 0.1587, 0.0007, 0.3422], ["O", 0.1004, 0.011, 0.8684], ["Dy", 0.5965, 0.8483, 0.586], ["Hf", 0.202, 0.4559, 0.8362], ["O", 0.2104, 0.6973, 0.644], ["Dy", 0.689, 0.0075, 0.7422], ["O", 0.1047, 0.4101, 0.661], ["O", 0.9957, 0.451, 0.3098], ["O", 0.8881, 0.5634, 0.4192], ["O", 0.0555, 0.1379, 0.6448], ["O", 0.477, 0.0103, 0.3267], ["Dy", 0.5216, 0.6299, 0.7156], ["O", 0.7338, 0.807, 0.2891], ["O", 0.0928, 0.8445, 0.692], ["Dy", 0.8481, 0.3373, 0.8282], ["Hf", 0.7746, 0.5621, 0.7679], ["O", 0.0459, 0.0816, 0.4936], ["Dy", 0.9232, 0.9054, 0.6889], ["O", 0.052, 0.7985, 0.4923], ["O", 0.5816, 0.5364, 0.8012], ["O", 0.6174, 0.9758, 0.4212], ["O", 0.2937, 0.0668, 0.751], ["Hf", 0.9364, 0.5903, 0.3322], ["O", 0.7731, 0.1145, 0.8264], ["Hf", 0.1286, 0.0815, 0.5731], ["Dy", 0.2614, 0.9088, 0.2881], ["Dy", 0.2557, 0.5601, 0.326], ["O", 0.9072, 0.8705, 0.4063], ["O", 0.6871, 0.494, 0.5285], ["Dy", 0.3307, 0.9562, 0.6777], ["Dy", 0.6007, 0.2517, 0.2865], ["Hf", 0.3761, 0.783, 0.8086], ["O", 0.8376, 0.3411, 0.5818], ["O", 0.6686, 0.3243, 0.7651], ["O", 0.3368, 0.2244, 0.5457], ["O", 0.509, 0.2264, 0.6359], ["O", 0.0451, 0.394, 0.7719], ["Dy", 0.2427, 0.5509, 0.5791], ["O", 0.1047, 0.3218, 0.5531], ["Dy", 0.1981, 0.7201, 0.4568], ["Hf", 0.8945, 0.2538, 0.3495], ["O", 0.8539, 0.5331, 0.8411], ["Dy", 0.4897, 0.3584, 0.4591], ["O", 0.0601, 0.1047, 0.2681], ["O", 0.6475, 0.5187, 0.683], ["O", 0.8077, 0.1876, 0.6812], ["O", 0.3901, 0.4788, 0.5019], ["Dy", 0.8334, 0.3932, 0.4886], ["Dy", 0.1228, 0.8807, 0.7958], ["O", 0.9828, 0.0879, 0.7551], ["Dy", 0.6009, 0.5885, 0.3197], ["O", 0.2315, 0.9685, 0.5874], ["O", 0.9809, 0.7682, 0.2877], ["O", 0.4613, 0.9238, 0.7429], ["O", 0.3698, 0.761, 0.2664], ["Dy", 0.6124, 0.9115, 0.3227], ["O", 0.3085, 0.5895, 0.7548], ["O", 0.5995, 0.2285, 0.4835], ["O", 0.7336, 0.4892, 0.2981], ["Dy", 0.295, 0.233, 0.319], ["O", 0.1137, 0.3052, 0.3439], ["O", 0.2336, 0.3095, 0.8057], ["Hf", 0.4762, 0.6598, 0.4549], ["Dy", 0.4885, 0.4174, 0.6065], ["O", 0.4594, 0.6134, 0.6201], ["Dy", 0.8214, 0.0104, 0.4592], ["Dy", 0.1601, 0.3278, 0.4588], ["O", 0.4897, 0.2558, 0.3689], ["O", 0.3237, 0.908, 0.8571], ["O", 0.0316, 0.3325, 0.8831], ["O", 0.386, 0.459, 0.2952], ["O", 0.167, 0.7013, 0.7875], ["O", 0.8809, 0.7706, 0.7707], ["O", 0.852, 0.0511, 0.3532], ["Dy", 0.7238, 0.3349, 0.6668], ["Hf", 0.9356, 0.9164, 0.3179], ["Hf", 0.1384, 0.2804, 0.7171], ["O", 0.4954, 0.9627, 0.611], ["Dy", 0.8086, 0.6892, 0.4743], ["Dy", 0.9618, 0.1057, 0.8522], ["O", 0.4111, 0.1927, 0.866], ["O", 0.7953, 0.0562, 0.5561], ["O", 0.2481, 0.5489, 0.4237], ["Dy", 0.5971, 0.6865, 0.8678], ["O", 0.7508, 0.1589, 0.27], ["O", 0.8054, 0.8787, 0.8819], ["O", 0.9272, 0.2644, 0.4411], ["O", 0.9558, 0.8806, 0.592], ["O", 0.4869, 0.7058, 0.3648], ["O", 0.694, 0.8482, 0.6785], ["O", 0.3672, 0.632, 0.8735], ["O", 0.39, 0.7379, 0.5139], ["O", 0.3798, 0.1401, 0.2569], ["O", 0.6044, 0.5703, 0.4176], ["Hf", 0.1098, 0.5727, 0.7144], ["O", 0.6699, 0.7885, 0.4965], ["O", 0.5732, 0.7948, 0.7961], ["Dy", 0.4509, 0.092, 0.5536], ["O", 0.3456, 0.9785, 0.4559], ["H", 0.0372, 0.1242, 0.2287], ["H", 0.7893, 0.1593, 0.2312], ["H", 0.0846, 0.2316, 0.3119], ["H", 0.3837, 0.7441, 0.2253], ["H", 0.199, 0.0765, 0.8779], ["H", 0.8755, 0.854, 0.8925], ["H", 0.4564, 0.244, 0.9017], ["H", 0.3766, 0.0097, 0.8646]]}, "structure_after_r2scan": {"lattice_angstrom": [[11.0, 0.0, 0.0], [-5.5, 9.526, 0.0], [0.0, 0.0, 22.273]], "sites_fractional": [["Mo", 0.2442, 0.6854, 0.0678], ["S", 0.9088, 0.3533, 0.9983], ["S", 0.9106, 0.3525, 0.1391], ["Mo", 0.4104, 0.0197, 0.0682], ["S", 0.0768, 0.6848, 0.9978], ["S", 0.0787, 0.6858, 0.1388], ["Mo", 0.2444, 0.1843, 0.0681], ["S", 0.912, 0.8501, 0.9994], ["S", 0.9115, 0.8528, 0.1391], ["Mo", 0.4086, 0.5172, 0.0684], ["S", 0.0772, 0.1851, 0.9975], ["S", 0.0773, 0.1864, 0.1363], ["Mo", 0.578, 0.8531, 0.0674], ["S", 0.2416, 0.5171, 0.9981], ["S", 0.2424, 0.518, 0.1383], ["Mo", 0.5772, 0.3534, 0.069], ["S", 0.2441, 0.018, 0.9978], ["S", 0.2433, 0.0176, 0.1389], ["Mo", 0.7443, 0.6852, 0.0693], ["S", 0.4106, 0.352, 0.9981], ["S", 0.4092, 0.3515, 0.139], ["Mo", 0.9104, 0.0177, 0.0676], ["S", 0.5769, 0.6838, 0.9988], ["S", 0.5756, 0.6852, 0.1385], ["Mo", 0.7442, 0.1865, 0.0687], ["S", 0.4108, 0.8531, 0.9974], ["S", 0.413, 0.8541, 0.1368], ["Mo", 0.91, 0.519, 0.069], ["S", 0.5777, 0.1871, 0.9985], ["S", 0.5772, 0.1864, 0.1391], ["Mo", 0.0783, 0.852, 0.0685], ["S", 0.7439, 0.5192, 0.9985], ["S", 0.7441, 0.5194, 0.1396], ["Mo", 0.0755, 0.3524, 0.0677], ["S", 0.7449, 0.0212, 0.9978], ["S", 0.7446, 0.0179, 0.1378], ["O", 0.1397, 0.7196, 0.3614], ["Dy", 0.1308, 0.9869, 0.4387], ["Dy", 0.0404, 0.7448, 0.5915], ["Hf", 0.9067, 0.2233, 0.6063], ["O", 0.0568, 0.571, 0.5301], ["Hf", 0.5106, 0.0883, 0.412], ["O", 0.2563, 0.2281, 0.4211], ["O", 0.3316, 0.3559, 0.694], ["Dy", 0.4186, 0.268, 0.7747], ["O", 0.895, 0.5061, 0.719], ["O", 0.7029, 0.2408, 0.3723], ["O", 0.1384, 0.9984, 0.3435], ["O", 0.0824, 0.0007, 0.8714], ["Dy", 0.5777, 0.8413, 0.586], ["Hf", 0.1943, 0.4482, 0.8368], ["O", 0.1933, 0.6916, 0.6435], ["Dy", 0.6648, 0.9997, 0.7394], ["O", 0.0942, 0.4054, 0.6604], ["O", 0.9791, 0.4484, 0.3142], ["O", 0.8576, 0.553, 0.4203], ["O", 0.0409, 0.1333, 0.6455], ["O", 0.4564, 0.9964, 0.3283], ["Dy", 0.5058, 0.6218, 0.7148], ["O", 0.7179, 0.8051, 0.29], ["O", 0.0671, 0.8271, 0.6918], ["Dy", 0.8362, 0.3324, 0.8108], ["Hf", 0.7559, 0.5546, 0.7699], ["O", 0.031, 0.0788, 0.4935], ["Dy", 0.9054, 0.8991, 0.6893], ["O", 0.0318, 0.7899, 0.493], ["O", 0.5625, 0.5284, 0.7996], ["O", 0.6005, 0.9703, 0.4243], ["O", 0.2681, 0.0565, 0.7499], ["Hf", 0.918, 0.5867, 0.335], ["O", 0.7607, 0.1101, 0.822], ["Hf", 0.1122, 0.0789, 0.5734], ["Dy", 0.2378, 0.8988, 0.2918], ["Dy", 0.2359, 0.5513, 0.3264], ["O", 0.888, 0.8634, 0.4081], ["O", 0.6611, 0.4874, 0.5312], ["Dy", 0.3078, 0.9435, 0.6781], ["Dy", 0.5853, 0.2452, 0.2883], ["Hf", 0.3599, 0.7778, 0.8096], ["O", 0.822, 0.3378, 0.5832], ["O", 0.6418, 0.3117, 0.7629], ["O", 0.3206, 0.2212, 0.5455], ["O", 0.4888, 0.2229, 0.6366], ["O", 0.0446, 0.3852, 0.7703], ["Dy", 0.2263, 0.5436, 0.5785], ["O", 0.0862, 0.3138, 0.5535], ["Dy", 0.1853, 0.7184, 0.4593], ["Hf", 0.8799, 0.2504, 0.3516], ["O", 0.8242, 0.5123, 0.843], ["Dy", 0.473, 0.3532, 0.4598], ["O", 0.0392, 0.1001, 0.2684], ["O", 0.6424, 0.5182, 0.6817], ["O", 0.7959, 0.1918, 0.6852], ["O", 0.371, 0.4751, 0.5023], ["Dy", 0.8203, 0.388, 0.4893], ["Dy", 0.1028, 0.8724, 0.7964], ["O", 0.9771, 0.0802, 0.7555], ["Dy", 0.5841, 0.5856, 0.3203], ["O", 0.2146, 0.964, 0.5878], ["O", 0.9627, 0.7635, 0.2891], ["O", 0.4406, 0.9201, 0.7451], ["O", 0.2825, 0.7245, 0.2589], ["Dy", 0.6085, 0.9169, 0.3281], ["O", 0.2957, 0.5883, 0.7554], ["O", 0.5836, 0.2238, 0.4841], ["O", 0.7141, 0.4821, 0.2994], ["Dy", 0.2798, 0.2285, 0.3208], ["O", 0.0999, 0.3019, 0.3455], ["O", 0.225, 0.3022, 0.8062], ["Hf", 0.458, 0.6555, 0.4539], ["Dy", 0.4746, 0.4162, 0.6044], ["O", 0.4436, 0.6084, 0.6198], ["Dy", 0.8066, 0.0057, 0.4628], ["Dy", 0.1457, 0.3236, 0.4597], ["O", 0.4721, 0.2476, 0.3699], ["O", 0.3061, 0.9007, 0.8591], ["O", 0.0229, 0.326, 0.8821], ["O", 0.3689, 0.4548, 0.2959], ["O", 0.1519, 0.6968, 0.7876], ["O", 0.8613, 0.7635, 0.7739], ["O", 0.8384, 0.0476, 0.3569], ["Dy", 0.7045, 0.335, 0.6656], ["Hf", 0.9191, 0.9129, 0.3198], ["Hf", 0.129, 0.2746, 0.7173], ["O", 0.4807, 0.9597, 0.6137], ["Dy", 0.7889, 0.6832, 0.4763], ["Dy", 0.9484, 0.1021, 0.8505], ["O", 0.3951, 0.1841, 0.8665], ["O", 0.7804, 0.0524, 0.5591], ["O", 0.2333, 0.5468, 0.4243], ["Dy", 0.5886, 0.6863, 0.8639], ["O", 0.7349, 0.1509, 0.2707], ["O", 0.7912, 0.8788, 0.8867], ["O", 0.9117, 0.2631, 0.4425], ["O", 0.9403, 0.8786, 0.5918], ["O", 0.4679, 0.7037, 0.3622], ["O", 0.6773, 0.8422, 0.678], ["O", 0.3606, 0.6289, 0.8737], ["O", 0.3752, 0.7344, 0.515], ["O", 0.3649, 0.1342, 0.258], ["O", 0.5838, 0.5663, 0.418], ["Hf", 0.1011, 0.5671, 0.7147], ["O", 0.6524, 0.7845, 0.4969], ["O", 0.5588, 0.7915, 0.7936], ["Dy", 0.4349, 0.0896, 0.5557], ["O", 0.3268, 0.9727, 0.4583], ["H", 0.0155, 0.1195, 0.2292], ["H", 0.7736, 0.1463, 0.2325], ["H", 0.0689, 0.2296, 0.3131], ["H", 0.3359, 0.7316, 0.2235], ["H", 0.1809, 0.0665, 0.8807], ["H", 0.8638, 0.8546, 0.8929], ["H", 0.4659, 0.2319, 0.8967], ["H", 0.3563, 0.0034, 0.8652]]}, "definitions": "The barrier for holes is the channel's valence edge less the insulator's, and that for electrons is the insulator's conduction edge less the channel's. By our own rule, the glass's valence edge passes over one filled level for every 20 anions, which in oxides usually puts it 0.2 to 0.7 eV under the highest, and with nitrogen can put it further. Its conduction edge passes over up to as many empty levels that are spread over fewer than ten atoms.", "run_times": ["r²SCAN and HSE06 on the channel in our DFT code, 2 runs (3 to 12 atoms): 8 to 30 s each on 16 vCPUs (AMD EPYC, Intel Xeon).", "melt, quench and vibrations of the glass with PET-MAD, 6 runs (98 atoms): 1,525 to 2,389 s each on 4 vCPUs (AMD EPYC).", "r²SCAN relaxation of the glass in our DFT code, 6 runs (98 atoms): 122 to 829 s each on 16 vCPUs (AMD EPYC).", "levels of the glass in our DFT code, once with HSE06 and twice with dielectric-dependent PBE0, 6 runs (98 atoms): 315 to 816 s each on 16 vCPUs (AMD EPYC, Intel Xeon).", "melt and quench of the film with PET-MAD, 16 runs (118 atoms): 1,806 to 2,232 s each on 4 vCPUs (AMD EPYC).", "relaxation of the sheet on the film with PET-MAD and D3, 16 runs (154 atoms): 450 to 944 s each on 4 vCPUs (AMD EPYC).", "r²SCAN+rVV10 relaxation of the stack in our DFT code, 16 runs (154 atoms): 80 to 267 s each on 16 vCPUs (AMD EPYC, Intel Xeon)."]}